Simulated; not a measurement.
{"material": "Sn on CdS(0001)", "family": "semiconductors under one contact", "design": {"semiconductor": "CdS", "face": "(0001)", "contact": "Sn"}, "name": "Sn on CdS(0001)", "semiconductor": "CdS", "semiconductor_face": "(0001)", "contact": "Sn", "contact_structure": "white tin", "contact_space_group": "I4_1/amd", "spin": "none, so any magnetic order is left out", "terminating_element": null, "segregated_element": null, "method": "Periodic cells of alternating semiconductor and contact, each with two interfaces and its own orientation of the contact, which takes the strain. The learned potential PET-MAD chose each cell's endings and arrangement. Our DFT code then relaxed all but the semiconductor's middle in r²SCAN (PAW, 480 eV). A barrier joins r²SCAN's Fermi level to the bulk's HSE06 band edges through the electrostatic potential in that middle, with spin–orbit coupling in the valence edge. It is the named face's, and the interface energy is the mean of that face's and the opposite one's. The interface energy is against the bulk semiconductor and the strained contact, whose strain energy is the learned potential's, at the chemical potentials given, which are in the middle of any range that is left free, and against the pure element for any added atoms. That with no reservoir has each cell at the potentials that favour it least, of those that the two crystals allow. A relaxation has settled once its forces are under 0.12 eV/Å and the next step promises under 0.03 eV, or once they are under 0.35 eV/Å and two steps have gained under 0.03 eV.", "check_against_measurements": {"summary": "The calculated electron barriers were compared with 84 published values, for cleanly laid metals and a few silicides on 16 semiconductors, and their difference between two semiconductors under one contact was 0.42 eV off (root mean square), or 0.38 eV without two partly finished cases. Diamond, SiC, GaN and ZnO were then set aside, as their barriers had been 0.6 to 1.2 eV off in separate checks of changing the contact, and on the other eleven it was 0.30 eV off, against 0.58 eV for predicting none, with barriers that were 0.16 eV too low on average, and nearly 0.4 eV on ZnS, ZnTe and CdTe. The difference between two contacts on one III–V crystal was worse than predicting none, and so was that between two nitrides or other such compounds on Si or Ge. On Ge, counting a later comparison, six of the seven contacts that were calculated under 0.35 eV measure 0.49 to 0.60. The ordered alloys, InAs, GaSb, AlSb, AlP, BP, BAs, BeTe, CdSe, the polar faces of CdS, compound contacts on any of these but Si and Ge, hole barriers, interface energies and the effect of changing the face are unchecked.", "properties": {"electron barrier": {"bar": "missed, with an error in a change of 0.42 eV, against a bar of 0.40 and 1.50 for predicting no change, once two partly finished cases are counted", "least_change_taken_as_resolved": "0.45 eV"}}, "failed": {"a barrier's change between two contacts on one III–V crystal": "an error in a change of 0.22 eV, against a bar of 0.40 and 0.17 for predicting no change", "a barrier's change between two nitrides or other such compounds on Si or Ge": "an error in a change of 0.36 eV, against a bar of 0.40 and 0.26 for predicting no change"}}, "notes": ["on this polar face the barrier is rough, as the potential's slope in the semiconductor's middle is followed in a straight line to the face", "every interface is clean and at 0 K; the search lets the outer 3 to 4 Å of each crystal mix, which for a reactive metal can take up most or all of the contact, as that may be only 11 Å thick", "the search is short and can miss the lowest arrangement, and the barriers have no image lowering or band bending", "the k-mesh is shifted to leave out the zone's centre, so states at a band's very edge aren't sampled; a negative barrier means that the Fermi level lies in the band, and its size is rough", "VASP supplied the band edges' small steps from the k-mesh to the true extrema, and the spin–orbit shift", "the search could add or remove outer atoms, so the element that meets the contact needn't be the one that usually ends this face"], "caution": "Some of these results are doubtful; see the notes after them.", "electron_barrier_eV": 0.16, "hole_barrier_eV": 2.0, "hse06_band_gap_eV": 2.16, "interface_energy_J_per_m2": 0.37, "interface_energy_with_no_reservoir_J_per_m2": 0.78, "values_are": "means over the cells", "cells_without_a_result": 0, "barrier_standard_error_eV": 0.1, "barrier_standard_error_is": "from the 0.14 eV by which such a contact's cells usually scatter", "chemical_potentials_against_the_elements_eV": {"Cd": -0.81, "S": -0.81, "Sn": 0.0}, "cells": [{"contact_face": "(100)", "contact_strains_percent": [2.6, -6.0], "area_angstrom2": 90.4, "formula": "Cd42S49Sn43", "electron_barrier_eV": 0.17, "hole_barrier_eV": 1.99, "interface_energy_J_per_m2": 0.26, "rough_electron_barrier_at_the_opposite_face_eV": 0.02, "k_mesh": [4, 4, 1], "largest_force_eV_per_angstrom": 0.063, "relaxation_settled": true, "thickest_mixed_layer_angstrom": 0.5, "contact_atoms": 43, "contact_atoms_over_3.6_angstrom_from_the_semiconductors": 31, "structure_from_the_learned_potential": {"lattice_angstrom": [[-8.341, 0.0, 0.0], [2.085, -10.835, 0.0], [1.257, 4.393, 40.186]], "species": ["Sn", "Sn", "Sn", "Sn", "Sn", "Sn", "Sn", "Sn", "Sn", "Sn", "Sn", "Sn", "S", "Sn", "Sn", "Sn", "Sn", "Sn", "Sn", "S", "S", "S", "S", "S", "S", "Cd", "Cd", "Cd", "Cd", "Cd", "Cd", "S", "S", "S", "S", "S", "S", "Cd", "Cd", "Cd", "Cd", "Cd", "Cd", "S", "S", "S", "S", "S", "S", "Cd", "Cd", "Cd", "Cd", "Cd", "Cd", "S", "S", "S", "S", "S", "S", "Cd", "Cd", "Cd", "Cd", "Cd", "Cd", "S", "S", "S", "S", "S", "S", "Cd", "Cd", "Cd", "Cd", "Cd", "Cd", "S", "S", "S", "S", "S", "S", "Cd", "Cd", "Cd", "Cd", "Cd", "Cd", "S", "S", "S", "S", "S", "S", "Cd", "Cd", "Cd", "Cd", "Cd", "Cd", "S", "S", "S", "S", "S", "S", "Sn", "Sn", "Sn", "Sn", "Sn", "Sn", "Sn", "Sn", "Sn", "Sn", "Sn", "Sn", "Sn", "Sn", "Sn", "Sn", "Sn", "Sn", "Sn", "Sn", "Sn", "Sn", "Sn", "Sn", "Sn"], "cartesian_positions_angstrom": [[-5.795, -7.953, -18.727], [0.521, -5.767, -18.212], [-3.766, -10.04, -17.952], [-1.622, -3.611, -18.095], [-3.709, -1.404, -17.974], [-7.866, -1.5, -18.475], [-3.727, -5.787, -18.158], [-1.624, -7.954, -18.258], [0.493, -10.097, -18.393], [-5.819, -3.604, -17.802], [-0.068, 0.032, -15.798], [-0.324, -7.106, -15.601], [-6.232, -3.686, -15.229], [-5.908, -7.984, -14.866], [-5.573, -0.923, -14.94], [-4.068, -5.447, -14.931], [-0.465, -4.265, -14.893], [-2.295, -1.782, -14.906], [-2.716, -8.629, -14.782], [-6.247, -8.386, -12.294], [-6.192, -1.163, -12.334], [-0.04, -4.737, -12.3], [-4.172, -4.872, -12.268], [-2.087, -1.231, -12.272], [-2.125, -8.43, -12.199], [-6.238, -3.586, -11.5], [2.108, -10.842, -11.497], [-0.016, -7.166, -11.481], [-4.134, -0.005, -11.341], [-2.138, -3.62, -11.342], [-4.188, -7.219, -11.283], [-6.269, -3.592, -8.94], [0.006, 0.006, -8.944], [0.002, -7.209, -8.93], [-4.162, 0.003, -8.829], [-2.093, -3.614, -8.83], [-4.184, -7.218, -8.785], [-6.271, -1.202, -8.036], [0.017, -4.814, -8.037], [-2.058, -1.195, -8.032], [-2.062, -8.41, -8.03], [-6.29, -8.444, -8.032], [-4.211, -4.782, -8.027], [-6.256, -8.427, -5.5], [0.0, -4.816, -5.5], [-2.085, -8.427, -5.5], [-4.17, -4.816, -5.5], [-6.256, -1.204, -5.5], [-2.085, -1.204, -5.5], [-4.17, -7.223, -4.666], [-6.256, -3.612, -4.666], [0.0, -7.223, -4.666], [-2.085, -3.612, -4.666], [-2.085, -10.835, -4.666], [0.0, 0.0, -4.666], [-4.17, -7.223, -2.112], [-6.256, -3.612, -2.112], [0.0, -7.223, -2.112], [-2.085, -3.612, -2.112], [-2.085, -10.835, -2.112], [0.0, 0.0, -2.112], [-6.256, -8.427, -1.277], [0.0, -4.816, -1.277], [-2.085, -8.427, -1.277], [-4.17, -4.816, -1.277], [-6.256, -1.204, -1.277], [-2.085, -1.204, -1.277], [-6.256, -8.427, 1.277], [0.0, -4.816, 1.277], [-2.085, -8.427, 1.277], [-4.17, -4.816, 1.277], [-6.256, -1.204, 1.277], [-2.085, -1.204, 1.277], [-4.17, -7.223, 2.112], [-6.256, -3.612, 2.112], [0.0, -7.223, 2.112], [-2.085, -3.612, 2.112], [-2.085, -10.835, 2.112], [0.0, 0.0, 2.112], [-4.17, -7.223, 4.666], [-6.256, -3.612, 4.666], [0.0, -7.223, 4.666], [-2.085, -3.612, 4.666], [-2.085, -10.835, 4.666], [0.0, 0.0, 4.666], [-6.256, -8.427, 5.5], [0.0, -4.816, 5.5], [-2.085, -8.427, 5.5], [-4.17, -4.816, 5.5], [-6.256, -1.204, 5.5], [-2.085, -1.204, 5.5], [-6.236, -8.474, 8.042], [-2.101, -1.168, 8.038], [-2.043, -8.412, 8.052], [-4.205, -4.84, 8.063], [-0.017, -4.792, 8.088], [-6.241, -1.235, 8.103], [0.055, -7.213, 8.809], [-4.159, -7.257, 8.793], [-2.134, -3.577, 8.778], [-2.087, -10.81, 8.885], [0.0, -0.033, 8.89], [-6.259, -3.632, 8.976], [0.242, -7.392, 11.391], [-4.191, -7.466, 11.369], [-2.354, -3.35, 11.333], [-2.077, -10.663, 11.449], [1.987, -10.969, 11.446], [-6.224, -3.862, 11.539], [-2.214, -1.09, 12.409], [-2.013, -8.386, 12.662], [-6.181, -8.674, 12.686], [0.149, -5.011, 12.7], [-4.155, -4.872, 12.625], [-2.363, -1.257, 15.296], [-6.615, -5.707, 15.298], [-2.43, -9.989, 15.522], [-4.486, -7.756, 15.739], [-0.343, -3.421, 15.788], [-4.525, -3.43, 15.52], [-6.59, -1.262, 16.021], [-6.619, -9.948, 16.07], [-2.435, -5.581, 16.203], [-0.351, -7.733, 16.183], [-6.724, -5.631, 18.421], [-0.434, -3.379, 18.76], [-4.566, -7.756, 18.733], [-2.576, -1.257, 19.108], [-2.459, -9.932, 18.448], [-2.489, -5.573, 19.206], [-4.586, -3.42, 18.478], [-0.454, -7.791, 19.215], [-6.648, -1.22, 19.011], [1.648, -9.939, 19.052]]}, "structure_relaxed_in_r2scan": {"lattice_angstrom": [[-8.341, 0.0, 0.0], [2.085, -10.835, 0.0], [1.251, 4.643, 40.13]], "species": ["Sn", "Sn", "Sn", "Sn", "Sn", "Sn", "Sn", "Sn", "Sn", "Sn", "Sn", "Sn", "S", "Sn", "Sn", "Sn", "Sn", "Sn", "Sn", "S", "S", "S", "S", "S", "S", "Cd", "Cd", "Cd", "Cd", "Cd", "Cd", "S", "S", "S", "S", "S", "S", "Cd", "Cd", "Cd", "Cd", "Cd", "Cd", "S", "S", "S", "S", "S", "S", "Cd", "Cd", "Cd", "Cd", "Cd", "Cd", "S", "S", "S", "S", "S", "S", "Cd", "Cd", "Cd", "Cd", "Cd", "Cd", "S", "S", "S", "S", "S", "S", "Cd", "Cd", "Cd", "Cd", "Cd", "Cd", "S", "S", "S", "S", "S", "S", "Cd", "Cd", "Cd", "Cd", "Cd", "Cd", "S", "S", "S", "S", "S", "S", "Cd", "Cd", "Cd", "Cd", "Cd", "Cd", "S", "S", "S", "S", "S", "S", "Sn", "Sn", "Sn", "Sn", "Sn", "Sn", "Sn", "Sn", "Sn", "Sn", "Sn", "Sn", "Sn", "Sn", "Sn", "Sn", "Sn", "Sn", "Sn", "Sn", "Sn", "Sn", "Sn", "Sn", "Sn"], "cartesian_positions_angstrom": [[-5.729, -7.99, -18.533], [0.528, -5.848, -18.145], [-3.762, -10.191, -17.972], [-1.576, -3.718, -18.184], [-3.673, -1.485, -17.941], [-7.877, -1.577, -18.576], [-3.722, -5.799, -18.098], [-1.662, -7.992, -18.224], [0.5, -10.15, -18.37], [-5.819, -3.653, -17.866], [0.114, 0.152, -15.844], [-0.316, -7.164, -15.562], [-6.285, -3.638, -15.279], [-5.874, -7.908, -14.789], [-5.41, -0.9, -14.977], [-4.21, -5.412, -14.897], [-0.509, -4.297, -14.94], [-2.197, -1.673, -14.98], [-2.772, -8.684, -14.856], [-6.246, -8.346, -12.234], [-6.195, -1.138, -12.346], [-0.06, -4.706, -12.319], [-4.198, -4.828, -12.226], [-2.093, -1.185, -12.299], [-2.142, -8.41, -12.229], [-6.269, -3.543, -11.51], [2.11, -10.827, -11.526], [-0.051, -7.139, -11.514], [-4.152, 0.024, -11.368], [-2.144, -3.569, -11.374], [-4.167, -7.188, -11.277], [-6.281, -3.581, -8.931], [0.002, 0.016, -8.95], [-0.005, -7.199, -8.94], [-4.163, 0.01, -8.838], [-2.098, -3.6, -8.845], [-4.182, -7.207, -8.769], [-6.275, -1.188, -8.052], [0.006, -4.808, -8.052], [-2.058, -1.183, -8.048], [-2.06, -8.404, -8.044], [-6.296, -8.433, -8.052], [-4.214, -4.765, -8.044], [-6.256, -8.427, -5.5], [0.0, -4.816, -5.5], [-2.085, -8.427, -5.5], [-4.17, -4.816, -5.5], [-6.256, -1.204, -5.5], [-2.085, -1.204, -5.5], [-4.17, -7.223, -4.666], [-6.256, -3.612, -4.666], [0.0, -7.223, -4.666], [-2.085, -3.612, -4.666], [-2.085, -10.835, -4.666], [0.0, 0.0, -4.666], [-4.17, -7.223, -2.112], [-6.256, -3.612, -2.112], [0.0, -7.223, -2.112], [-2.085, -3.612, -2.112], [-2.085, -10.835, -2.112], [0.0, 0.0, -2.112], [-6.256, -8.427, -1.277], [0.0, -4.816, -1.277], [-2.085, -8.427, -1.277], [-4.17, -4.816, -1.277], [-6.256, -1.204, -1.277], [-2.085, -1.204, -1.277], [-6.256, -8.427, 1.277], [0.0, -4.816, 1.277], [-2.085, -8.427, 1.277], [-4.17, -4.816, 1.277], [-6.256, -1.204, 1.277], [-2.085, -1.204, 1.277], [-4.17, -7.223, 2.112], [-6.256, -3.612, 2.112], [0.0, -7.223, 2.112], [-2.085, -3.612, 2.112], [-2.085, -10.835, 2.112], [0.0, 0.0, 2.112], [-4.17, -7.223, 4.666], [-6.256, -3.612, 4.666], [0.0, -7.223, 4.666], [-2.085, -3.612, 4.666], [-2.085, -10.835, 4.666], [0.0, 0.0, 4.666], [-6.256, -8.427, 5.5], [0.0, -4.816, 5.5], [-2.085, -8.427, 5.5], [-4.17, -4.816, 5.5], [-6.256, -1.204, 5.5], [-2.085, -1.204, 5.5], [-6.25, -8.482, 8.029], [-2.118, -1.188, 8.024], [-2.061, -8.423, 8.04], [-4.226, -4.847, 8.055], [-0.029, -4.804, 8.078], [-6.248, -1.257, 8.089], [0.039, -7.227, 8.832], [-4.175, -7.264, 8.822], [-2.151, -3.594, 8.812], [-2.101, -10.82, 8.899], [-0.012, -0.052, 8.876], [-6.279, -3.653, 9.028], [0.199, -7.403, 11.398], [-4.207, -7.472, 11.375], [-2.36, -3.381, 11.35], [-2.076, -10.697, 11.452], [1.985, -11.003, 11.419], [-6.259, -3.864, 11.582], [-2.211, -1.119, 12.394], [-2.032, -8.412, 12.694], [-6.208, -8.704, 12.643], [0.177, -5.06, 12.846], [-4.193, -4.857, 12.696], [-2.345, -1.236, 15.3], [-6.615, -5.67, 15.441], [-2.405, -9.968, 15.568], [-4.42, -7.674, 15.677], [-0.32, -3.342, 15.794], [-4.486, -3.393, 15.587], [-6.546, -1.257, 15.994], [-6.547, -9.901, 16.008], [-2.344, -5.536, 16.061], [-0.368, -7.781, 16.156], [-6.716, -5.612, 18.555], [-0.425, -3.361, 18.739], [-4.536, -7.734, 18.62], [-2.551, -1.209, 19.088], [-2.478, -9.954, 18.519], [-2.458, -5.561, 19.025], [-4.548, -3.408, 18.541], [-0.457, -7.793, 19.159], [-6.632, -1.253, 18.998], [1.693, -9.953, 18.948]]}}, {"contact_face": "(100)", "contact_strains_percent": [-0.0, -6.2], "area_angstrom2": 105.4, "formula": "Cd53S58Sn58", "electron_barrier_eV": 0.15, "hole_barrier_eV": 2.02, "interface_energy_J_per_m2": 0.48, "rough_electron_barrier_at_the_opposite_face_eV": 0.09, "k_mesh": [4, 4, 1], "largest_force_eV_per_angstrom": 0.079, "relaxation_settled": true, "thickest_mixed_layer_angstrom": 1.8, "contact_atoms": 58, "contact_atoms_over_3.6_angstrom_from_the_semiconductors": 41, "structure_from_the_learned_potential": {"lattice_angstrom": [[-2.085, 10.835, 0.0], [-8.341, -7.223, 0.0], [-2.644, 0.752, 42.444]], "species": ["Sn", "Sn", "Sn", "S", "Sn", "Sn", "Sn", "Sn", "Sn", "Sn", "Sn", "S", "S", "S", "S", "S", "S", "S", "Cd", "Cd", "Cd", "Cd", "Cd", "Cd", "Cd", "S", "S", "S", "S", "S", "S", "S", "Cd", "Cd", "Cd", "Cd", "Cd", "Cd", "Cd", "S", "S", "S", "S", "S", "S", "S", "Cd", "Cd", "Cd", "Cd", "Cd", "Cd", "Cd", "S", "S", "S", "S", "S", "S", "S", "Cd", "Cd", "Cd", "Cd", "Cd", "Cd", "Cd", "S", "S", "S", "S", "S", "S", "S", "Cd", "Cd", "Cd", "Cd", "Cd", "Cd", "Cd", "S", "S", "S", "S", "S", "S", "S", "Cd", "Cd", "Cd", "Cd", "Cd", "Cd", "Cd", "S", "S", "S", "S", "S", "S", "S", "Cd", "Cd", "Cd", "Cd", "Cd", "Cd", "Cd", "S", "S", "S", "S", "S", "S", "S", "Cd", "Cd", "Cd", "Cd", "Sn", "Sn", "Sn", "S", "Sn", "Sn", "Sn", "Sn", "Sn", "Sn", "Sn", "Sn", "Sn", "Sn", "Sn", "Sn", "Sn", "Sn", "Sn", "Sn", "Sn", "Sn", "Sn", "Sn", "Sn", "Sn", "Sn", "Sn", "Sn", "Sn", "Sn", "Sn", "Sn", "Sn", "Sn", "Sn", "Sn", "Sn", "Sn", "Sn", "Sn", "Sn", "Sn", "Sn", "Sn", "Sn", "Sn", "Sn", "Sn"], "cartesian_positions_angstrom": [[-2.067, 0.896, -15.877], [-6.378, 1.173, -15.63], [-6.374, -5.781, -15.45], [-4.403, -2.373, -15.331], [-8.565, -3.969, -14.951], [-2.886, 5.918, -15.035], [-5.876, 6.005, -14.716], [-3.446, 8.981, -15.047], [-4.054, 2.864, -14.927], [-6.728, -1.567, -14.664], [-8.877, 2.311, -14.864], [-2.138, 6.031, -12.37], [-2.013, -1.252, -12.418], [-6.229, 6.064, -12.137], [-8.38, -4.759, -12.298], [-6.269, -1.227, -12.154], [-4.143, 2.411, -12.304], [-8.365, 2.422, -12.254], [-4.068, -0.033, -11.517], [-6.238, 3.587, -11.419], [-6.318, -3.666, -11.326], [-8.425, 0.01, -11.412], [-2.092, 3.667, -11.385], [-4.103, 7.281, -11.327], [-0.038, 0.045, -11.444], [-4.163, 0.002, -8.96], [-6.264, 3.597, -8.888], [-6.256, -3.612, -8.818], [-8.346, 0.006, -8.884], [-2.104, 3.624, -8.863], [-4.166, 7.242, -8.822], [-0.015, 0.019, -8.907], [-4.181, 2.389, -8.037], [-6.241, -1.179, -8.042], [-8.368, 2.418, -8.038], [-8.362, -4.811, -8.028], [-2.096, -1.169, -8.028], [-6.248, 5.999, -8.03], [-2.077, 6.026, -8.02], [-8.341, -4.816, -5.5], [-2.085, 6.019, -5.5], [-6.256, -1.204, -5.5], [-8.341, 2.408, -5.5], [-2.085, -1.204, -5.5], [-4.17, 2.408, -5.5], [-6.256, 6.019, -5.5], [-6.256, -3.612, -4.666], [-8.341, 0.0, -4.666], [-4.17, 0.0, -4.666], [-6.256, 3.612, -4.666], [0.0, 0.0, -4.666], [-2.085, 3.612, -4.666], [-4.17, 7.223, -4.666], [-6.256, -3.612, -2.112], [-8.341, 0.0, -2.112], [-4.17, 0.0, -2.112], [-6.256, 3.612, -2.112], [0.0, 0.0, -2.112], [-2.085, 3.612, -2.112], [-4.17, 7.223, -2.112], [-8.341, -4.816, -1.277], [-2.085, 6.019, -1.277], [-6.256, -1.204, -1.277], [-8.341, 2.408, -1.277], [-2.085, -1.204, -1.277], [-4.17, 2.408, -1.277], [-6.256, 6.019, -1.277], [-8.341, -4.816, 1.277], [-2.085, 6.019, 1.277], [-6.256, -1.204, 1.277], [-8.341, 2.408, 1.277], [-2.085, -1.204, 1.277], [-4.17, 2.408, 1.277], [-6.256, 6.019, 1.277], [-6.256, -3.612, 2.112], [-8.341, 0.0, 2.112], [-4.17, 0.0, 2.112], [-6.256, 3.612, 2.112], [0.0, 0.0, 2.112], [-2.085, 3.612, 2.112], [-4.17, 7.223, 2.112], [-6.256, -3.612, 4.666], [-8.341, 0.0, 4.666], [-4.17, 0.0, 4.666], [-6.256, 3.612, 4.666], [0.0, 0.0, 4.666], [-2.085, 3.612, 4.666], [-4.17, 7.223, 4.666], [-8.341, -4.816, 5.5], [-2.085, 6.019, 5.5], [-6.256, -1.204, 5.5], [-8.341, 2.408, 5.5], [-2.085, -1.204, 5.5], [-4.17, 2.408, 5.5], [-6.256, 6.019, 5.5], [-4.171, 2.429, 8.04], [-2.114, 5.998, 8.056], [-6.232, 6.002, 8.062], [-8.309, 2.412, 8.071], [-2.047, -1.222, 8.074], [-8.345, -4.84, 8.078], [-6.252, -1.196, 8.076], [-4.131, 0.02, 8.768], [-8.38, -0.005, 8.814], [-6.241, -3.631, 8.794], [-2.087, 3.597, 8.871], [-4.172, 7.214, 8.902], [-10.391, 3.587, 8.924], [-6.234, 3.608, 8.909], [-4.116, 0.141, 11.347], [-8.503, -0.06, 11.388], [-2.178, 3.597, 11.434], [-6.208, -3.606, 11.382], [-4.212, 7.26, 11.501], [-10.348, 3.559, 11.483], [-6.18, 3.657, 11.49], [-6.268, -1.131, 11.976], [-8.357, -4.808, 12.227], [-2.11, -1.116, 12.431], [-8.289, 2.326, 12.446], [-4.213, 2.389, 12.726], [-2.148, 6.052, 12.838], [-6.283, 6.165, 12.78], [-5.998, -0.71, 14.486], [-8.265, -4.963, 15.066], [-1.18, -0.505, 15.167], [-1.198, 8.23, 15.114], [-8.222, -1.826, 15.333], [-6.734, 2.01, 15.051], [-3.828, -2.09, 15.096], [-4.454, 5.728, 15.626], [-2.756, 3.228, 15.598], [-7.452, 4.99, 15.752], [-5.308, 4.283, 18.326], [-4.3, -1.38, 17.957], [-8.518, 3.497, 18.206], [-7.358, -1.669, 18.16], [-1.172, -0.473, 18.137], [-2.178, 4.76, 18.292], [-6.379, 1.313, 17.942], [-5.395, -4.251, 18.337], [-1.242, 7.769, 18.058], [-0.084, 2.494, 18.084], [-4.231, 7.301, 18.25], [-3.376, 1.664, 18.022], [-5.358, -4.133, 21.366], [-6.384, 1.17, 21.066], [-8.509, -4.844, 21.22], [-9.514, 0.705, 21.121], [-3.288, 1.899, 21.013], [-4.319, 7.174, 21.246], [-8.414, 3.685, 21.179], [-7.423, -1.798, 21.113], [-1.189, -0.606, 21.192], [-2.155, 4.894, 21.37], [-4.247, -1.162, 21.078], [-5.342, 4.216, 21.335], [-7.435, -1.802, 24.441], [-8.487, 3.624, 24.196], [-2.251, 4.856, 24.394], [-1.282, -0.603, 24.165], [-5.401, 4.227, 24.298], [-4.321, -1.199, 24.085], [-0.022, 2.387, 24.219], [-1.112, 7.829, 24.171], [-3.149, 1.861, 24.046], [-4.236, 7.25, 24.255], [-6.356, 1.15, 24.048], [-5.261, -4.158, 24.382]]}, "structure_relaxed_in_r2scan": {"lattice_angstrom": [[-2.085, 10.835, 0.0], [-8.341, -7.223, 0.0], [-2.608, 0.878, 42.406]], "species": ["Sn", "Sn", "Sn", "S", "Sn", "Sn", "Sn", "Sn", "Sn", "Sn", "Sn", "S", "S", "S", "S", "S", "S", "S", "Cd", "Cd", "Cd", "Cd", "Cd", "Cd", "Cd", "S", "S", "S", "S", "S", "S", "S", "Cd", "Cd", "Cd", "Cd", "Cd", "Cd", "Cd", "S", "S", "S", "S", "S", "S", "S", "Cd", "Cd", "Cd", "Cd", "Cd", "Cd", "Cd", "S", "S", "S", "S", "S", "S", "S", "Cd", "Cd", "Cd", "Cd", "Cd", "Cd", "Cd", "S", "S", "S", "S", "S", "S", "S", "Cd", "Cd", "Cd", "Cd", "Cd", "Cd", "Cd", "S", "S", "S", "S", "S", "S", "S", "Cd", "Cd", "Cd", "Cd", "Cd", "Cd", "Cd", "S", "S", "S", "S", "S", "S", "S", "Cd", "Cd", "Cd", "Cd", "Cd", "Cd", "Cd", "S", "S", "S", "S", "S", "S", "S", "Cd", "Cd", "Cd", "Cd", "Sn", "Sn", "Sn", "S", "Sn", "Sn", "Sn", "Sn", "Sn", "Sn", "Sn", "Sn", "Sn", "Sn", "Sn", "Sn", "Sn", "Sn", "Sn", "Sn", "Sn", "Sn", "Sn", "Sn", "Sn", "Sn", "Sn", "Sn", "Sn", "Sn", "Sn", "Sn", "Sn", "Sn", "Sn", "Sn", "Sn", "Sn", "Sn", "Sn", "Sn", "Sn", "Sn", "Sn", "Sn", "Sn", "Sn", "Sn", "Sn"], "cartesian_positions_angstrom": [[-2.146, 0.882, -15.834], [-6.346, 1.226, -15.619], [-6.394, -5.77, -15.401], [-4.4, -2.381, -15.409], [-8.626, -3.954, -15.016], [-2.861, 5.915, -15.005], [-5.853, 6.004, -14.797], [-3.442, 8.975, -15.077], [-4.036, 2.905, -14.852], [-6.732, -1.567, -14.75], [-8.879, 2.324, -14.884], [-2.12, 6.029, -12.336], [-2.013, -1.253, -12.414], [-6.223, 6.066, -12.173], [-8.372, -4.769, -12.297], [-6.263, -1.234, -12.188], [-4.14, 2.42, -12.242], [-8.367, 2.424, -12.235], [-4.08, -0.047, -11.553], [-6.253, 3.61, -11.438], [-6.307, -3.661, -11.366], [-8.392, 0.009, -11.436], [-2.064, 3.663, -11.382], [-4.112, 7.274, -11.348], [-0.042, 0.045, -11.455], [-4.163, -0.001, -8.962], [-6.263, 3.601, -8.881], [-6.253, -3.613, -8.829], [-8.339, 0.002, -8.882], [-2.098, 3.622, -8.843], [-4.164, 7.24, -8.822], [-0.015, 0.014, -8.893], [-4.182, 2.384, -8.059], [-6.235, -1.184, -8.062], [-8.363, 2.415, -8.059], [-8.351, -4.814, -8.046], [-2.099, -1.17, -8.046], [-6.249, 6.002, -8.049], [-2.073, 6.029, -8.039], [-8.341, -4.816, -5.5], [-2.085, 6.019, -5.5], [-6.256, -1.204, -5.5], [-8.341, 2.408, -5.5], [-2.085, -1.204, -5.5], [-4.17, 2.408, -5.5], [-6.256, 6.019, -5.5], [-6.256, -3.612, -4.666], [-8.341, 0.0, -4.666], [-4.17, 0.0, -4.666], [-6.256, 3.612, -4.666], [0.0, 0.0, -4.666], [-2.085, 3.612, -4.666], [-4.17, 7.223, -4.666], [-6.256, -3.612, -2.112], [-8.341, 0.0, -2.112], [-4.17, 0.0, -2.112], [-6.256, 3.612, -2.112], [0.0, 0.0, -2.112], [-2.085, 3.612, -2.112], [-4.17, 7.223, -2.112], [-8.341, -4.816, -1.277], [-2.085, 6.019, -1.277], [-6.256, -1.204, -1.277], [-8.341, 2.408, -1.277], [-2.085, -1.204, -1.277], [-4.17, 2.408, -1.277], [-6.256, 6.019, -1.277], [-8.341, -4.816, 1.277], [-2.085, 6.019, 1.277], [-6.256, -1.204, 1.277], [-8.341, 2.408, 1.277], [-2.085, -1.204, 1.277], [-4.17, 2.408, 1.277], [-6.256, 6.019, 1.277], [-6.256, -3.612, 2.112], [-8.341, 0.0, 2.112], [-4.17, 0.0, 2.112], [-6.256, 3.612, 2.112], [0.0, 0.0, 2.112], [-2.085, 3.612, 2.112], [-4.17, 7.223, 2.112], [-6.256, -3.612, 4.666], [-8.341, 0.0, 4.666], [-4.17, 0.0, 4.666], [-6.256, 3.612, 4.666], [0.0, 0.0, 4.666], [-2.085, 3.612, 4.666], [-4.17, 7.223, 4.666], [-8.341, -4.816, 5.5], [-2.085, 6.019, 5.5], [-6.256, -1.204, 5.5], [-8.341, 2.408, 5.5], [-2.085, -1.204, 5.5], [-4.17, 2.408, 5.5], [-6.256, 6.019, 5.5], [-4.17, 2.431, 8.022], [-2.114, 6.009, 8.041], [-6.237, 6.005, 8.043], [-8.305, 2.407, 8.056], [-2.044, -1.224, 8.05], [-8.343, -4.836, 8.056], [-6.262, -1.189, 8.057], [-4.128, 0.019, 8.784], [-8.386, -0.004, 8.863], [-6.24, -3.624, 8.819], [-2.085, 3.603, 8.884], [-4.18, 7.213, 8.927], [-10.387, 3.588, 8.935], [-6.231, 3.61, 8.939], [-4.108, 0.123, 11.326], [-8.506, -0.038, 11.426], [-2.189, 3.627, 11.421], [-6.223, -3.588, 11.374], [-4.201, 7.263, 11.498], [-10.343, 3.584, 11.472], [-6.186, 3.705, 11.487], [-6.259, -1.123, 12.013], [-8.38, -4.779, 12.246], [-2.084, -1.113, 12.438], [-8.273, 2.378, 12.472], [-4.227, 2.391, 12.716], [-2.146, 6.055, 12.858], [-6.294, 6.238, 12.83], [-5.912, -0.678, 14.487], [-8.326, -4.974, 15.058], [-1.122, -0.541, 15.198], [-1.18, 8.177, 15.191], [-8.144, -1.808, 15.294], [-6.747, 2.064, 15.08], [-3.778, -2.089, 15.064], [-4.632, 5.667, 15.695], [-2.786, 3.296, 15.727], [-7.626, 4.979, 15.749], [-5.204, 4.235, 18.326], [-4.29, -1.385, 17.953], [-8.493, 3.495, 18.227], [-7.328, -1.697, 18.115], [-1.102, -0.485, 18.176], [-2.126, 4.745, 18.333], [-6.42, 1.309, 17.998], [-5.422, -4.301, 18.355], [-1.288, 7.691, 18.129], [-0.081, 2.522, 18.078], [-4.268, 7.298, 18.281], [-3.398, 1.585, 18.055], [-5.292, -4.122, 21.364], [-6.343, 1.146, 21.056], [-8.478, -4.86, 21.193], [-9.444, 0.713, 21.094], [-3.219, 1.92, 20.991], [-4.307, 7.136, 21.22], [-8.463, 3.73, 21.171], [-7.439, -1.821, 21.092], [-1.23, -0.662, 21.197], [-2.17, 4.906, 21.362], [-4.279, -1.174, 21.034], [-5.384, 4.16, 21.287], [-7.412, -1.835, 24.318], [-8.432, 3.663, 24.187], [-2.215, 4.887, 24.362], [-1.271, -0.658, 24.238], [-5.397, 4.227, 24.228], [-4.262, -1.157, 24.036], [-0.113, 2.365, 24.196], [-1.132, 7.843, 24.141], [-3.221, 1.869, 24.005], [-4.296, 7.213, 24.246], [-6.388, 1.103, 24.076], [-5.284, -4.171, 24.388]]}}], "notes_on_the_results": {"notes": ["in cells 1 and 2 the two interfaces together are rich in the semiconductor's anions, as the search could choose among a face's endings and add atoms; a real contact with fewer to draw on could have another barrier", "at electron barriers under 0.18 eV the Fermi level is inside r²SCAN's own conduction band, whose electrons may hold the barrier up", "in 1 of its 2 cells the two crystals have mixed, so the interface isn't abrupt: the barrier there is that of the mixed layer found, and not of the contact's own crystal and face, and the interface energy includes the heat of that reaction, as far as this thin cell and short search let it go", "the search could add or remove atoms at the chemical potentials given, as if from a reservoir, and the interface energy includes what that gained; had the two crystals been their only source, with pure elements left over, the same cells would give 0.78 J/m², or less if those elements reacted in turn", "the calculated gap is 0.2 to 0.4 eV narrower than the measured one"]}, "run_times": ["structure search with the learned potential PET-MAD, 2 runs (134 to 169 atoms): 984 to 988 s each on 16 vCPUs (AMD EPYC).", "r²SCAN relaxation in our DFT code, 2 runs (134 to 169 atoms): 213 to 248 s each on 16 vCPUs (AMD EPYC).", "r²SCAN single point in our DFT code (134 atoms): 2,393 s on 16 vCPUs (AMD EPYC).", "r²SCAN single point in our DFT code (169 atoms): 234 s on 60 vCPUs (AMD EPYC)."]}